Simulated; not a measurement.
{"formula": "YScCr2O6", "space_group": "R3", "property": "magnetic ordering temperature, exchange couplings and magnons", "method": {"name": "r²SCAN+U (U = 1 eV on Cr) fit to collinear orders' energies, with a classical Monte Carlo", "program": "The DFT code and UppASD 6.0.2", "known_error": "On oxides and fluorides with a U it was mostly too low, and came within a quarter of the measured ordering temperature for 7 of 9 in our first test but only 1 of 11 in a second, where it gave 0.1 to 2 times the measured one, and it was far too high for a ferromagnetic iodide."}, "notes": ["The couplings are from the energies of collinear orders, with the relaxed crystal held. 17 runs were made, in cells of up to 20 atoms. The k-meshes have 48 to 98 points.", "The magnons are from linear spin-wave theory without anisotropy.", "The Curie–Weiss temperature is much rougher than an ordering temperature, and can have the wrong sign where couplings compete.", "A coupling's neighbours are the number of such pairs that an atom of its first site has, on average.", "With the same couplings, quantum spins S would have mean-field and Curie–Weiss temperatures (S + 1)/S times as large as these classical ones.", "With a U the couplings and magnons may still be too strong. Classical spins order too low, which can hide that in the temperature.", "An element's sites are numbered as they come in the structure.", "The remaining notes are on the crystal's structure and ground state.", "In our tests on oxides, the gap in r²SCAN with a U missed measured ones by 0.5 eV on average, and was about as often too wide as too narrow.", "r²SCAN+U can choose the wrong magnetic order, or give one to a crystal that really has none."], "structure": {"cell": {"a": 5.29, "c": 13.541}, "sites": [["Y", "3a", 0, 0, 0], ["Sc", "3a", 0, 0, 0.4866], ["Cr", "3a", 0, 0, 0.2746], ["Cr", "3a", 0, 0, 0.7774], ["O", "9b", 0.0134, 0.3824, 0.5343], ["O", "9b", 0.0201, 0.607, 0.0373]], "relaxed_in": "r²SCAN+U (U = 1 eV on Cr)", "starting_structure": "a calculated one from the Alexandria database"}, "values": {"neel_temperature_K": 34, "mean_field_temperature_K": 60, "curie_weiss_temperature_K": -53, "model_keeps_the_order": true, "magnon_bandwidth_meV": 11, "fastest_magnon_speed_km_per_s": 3.3, "slowest_magnon_speed_km_per_s": 1.5, "mean_spins_with_what_they_induce_μB": {"Cr1": 3.0, "Cr2": 3.0}, "chief_couplings": [{"pair": "Cr1–Cr2", "distance_Å": 3.78, "neighbours": 3, "spins": "parallel", "J_meV": 0.08}, {"pair": "Cr1–Cr2", "distance_Å": 3.82, "neighbours": 3, "spins": "opposed", "J_meV": -4.65}, {"pair": "Cr1–Cr2", "distance_Å": 6.53, "neighbours": 3, "spins": "opposed", "J_meV": -0.03}, {"pair": "Cr1–Cr1", "distance_Å": 5.29, "neighbours": 6, "spins": "parallel", "J_meV": 0.09}, {"pair": "Cr1–Cr1", "distance_Å": 5.45, "neighbours": 6, "spins": "opposed", "J_meV": -0.23}, {"pair": "Cr1–Cr1", "distance_Å": 7.6, "neighbours": 6, "spins": "opposed", "J_meV": 0.07}, {"pair": "Cr2–Cr2", "distance_Å": 5.29, "neighbours": 6, "spins": "parallel", "J_meV": 0.15}, {"pair": "Cr2–Cr2", "distance_Å": 5.45, "neighbours": 6, "spins": "opposed", "J_meV": -0.06}, {"pair": "Cr2–Cr2", "distance_Å": 7.6, "neighbours": 6, "spins": "opposed", "J_meV": 0.05}]}, "ground_state": {"method": "r²SCAN+U", "program": "dft", "energy_above_hull_meV_per_atom": 63, "magnetic_order": "antiferromagnetic"}, "notes_on_the_results": {"notes": ["They are fitted to E = −Σ J e·e over pairs of unit vectors, so a positive J favours parallel spins. There are 10 couplings, out to 7.6 Å, which take in those of longer bonds. Of the couplings, 1 is too small to tell from none, and taken as none. The fit has no separate term for 2 bonds within that reach, the shortest at 6.73 Å, so their couplings are either missing or taken in by others. The fit misses the energies by 0.03 meV per spin, where those energies span 15 meV per spin.", "All of one atom's couplings add up to: Cr1 +15.8, Cr2 +15.3 meV. In such a sum each counts as positive where it favours this order. In the model, parallel spins lie 15 meV per spin above this order, with the structure held.", "In the model this order is stable against every small turn, so no spiral, canting or other order lies lower."]}, "run_times": {"this_property": ["r²SCAN+U single point, 7 runs (spin-polarised): from 11 s (10 atoms, 98 k-points) to 21 s (20 atoms, 49 k-points) on 4 vCPUs (AMD EPYC), summing to 2.0 min.", "r²SCAN+U single point, 10 runs (20 atoms, spin-polarised): from 8 s to 20 s (both of those: 60 k-points) on 16 vCPUs (AMD EPYC), summing to 2.4 min.", "UppASD, classical Heisenberg Monte Carlo temperature scan with the model's ground state and spin waves (4 spins and 54 couplings per cell, supercells of some thousands of spins): 23 s on 16 vCPUs (Intel Xeon).", "Together these used 53 vCPU-minutes."]}}